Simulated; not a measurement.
{"formula": "Fe4Te3Se", "space_group": "P1", "property": "magnetic ground state among collinear orders", "method": {"name": "r²SCAN+rVV10", "program": "dft", "known_error": "On insulators without a U in our tests, it told rightly whether a magnet has a net moment or is an antiferromagnet in 124 of 135, missed measured ordered moments by 0.4 μB on average, and gave an order to 9 of 22 that really have none. Its competing phases and elements may have used any of our builds. Put on one zero, their energies agreed within 0.13 meV per atom in nine of ten, but about one magnetic run in fifty ended in another state."}, "notes": ["The moments are spins alone, and a site's is that within a sphere whose radius is about 0.4 of its atom's shortest bond.", "A label such as Fe3 counts that element's sites, in the structure's order.", "The values with spin–orbit coupling rest on a further run, with no atom moved and the spins started along c. All the others leave it out.", "In square sheets of Fe in tetrahedra, r²SCAN gives moments that are too large, and often a gap. Real crystals with such sheets are mostly metals, with smaller moments or, as in FeSe and LiFeAs, no magnetic order."], "caution": "Some of these results are doubtful; see the notes after them.", "values": {"magnetic_order": "antiferromagnetic", "kind_of_order_is_decided_in_this_method": true, "net_moment_μB_per_formula_unit": 0.0, "site_moments_μB": {"Fe3": [3.03, -3.03], "Fe4": [3.02, -3.02], "Fe2": [3.02, -3.02], "Fe1": [3.01, -3.01], "Te3": [0.05, -0.05], "Te2": [0.05, -0.05]}, "with_spin_orbit": {"sizes_of_spin_moments_μB": {"Fe": 3.02}}, "without_it_on_the_same_k_points": {"sizes_of_spin_moments_μB": {"Fe": 3.02}}, "list_of_orders": [{"order": "the ground state's order (spins opposed in half of the Fe–Fe pairs at 2.74 Å, none at 3.80 Å, half at 3.88 Å, half at 6.22 Å, half at 6.25 Å and none at 6.26 Å)", "energy_meV_per_magnetic_atom": -237}, {"order": "spins opposed in half of the Fe–Fe pairs at 2.74 Å, none at 3.80 Å, half at 3.88 Å, half at 6.22 Å, half at 6.25 Å and all at 6.26 Å", "energy_meV_per_magnetic_atom": -236}, {"order": "spins opposed in half of the Fe–Fe pairs at 2.74 Å, all at 3.80 Å, all at 3.88 Å, half at 6.22 Å, half at 6.25 Å and all at 6.26 Å", "energy_meV_per_magnetic_atom": -233}, {"order": "spins opposed in half of the Fe–Fe pairs at 2.74 Å, all at 3.80 Å, none at 3.88 Å, half at 6.22 Å, half at 6.25 Å and all at 6.26 Å", "energy_meV_per_magnetic_atom": -229}, {"order": "spins opposed in all of the Fe–Fe pairs at 2.74 Å, none at 3.80 Å, all at 3.88 Å, all at 6.22 Å, none at 6.25 Å and none at 6.26 Å", "energy_meV_per_magnetic_atom": -36}, {"order": "parallel spins", "energy_meV_per_magnetic_atom": 0}]}, "structure": {"cell": {"a": 3.953, "b": 6.256, "c": 7.76, "alpha": 89.13, "beta": 88.26, "gamma": 87.98}, "sites": [["Fe", "1a", 0, 0, 0], ["Fe", "1a", 0.0315, 0.0142, 0.5096], ["Fe", "1a", 0.4672, 0.9983, 0.7474], ["Fe", "1a", 0.5069, 0.0008, 0.2634], ["Te", "1a", 0.4859, 0.269, 0.0021], ["Te", "1a", 0.5261, 0.29, 0.5003], ["Te", "1a", 0.9719, 0.7225, 0.7546], ["Se", "1a", 0.0191, 0.7777, 0.2602]], "relaxed_in": "r²SCAN+rVV10", "starting_structure": "a calculated one from the Materials Project"}, "ground_state": {"method": "r²SCAN+rVV10", "program": "dft", "energy_above_hull_meV_per_atom": 0}, "notes_on_the_results": {"notes": ["By their coarse meshes of k-points, the list's energies can be several meV off.", "The crystal's relaxation began in space group Pmm2 with 8 atoms in the primitive cell, and didn't keep that symmetry.", "Spins are parallel out to 2.78 Å, and opposed in all of the Fe2–Fe3 pairs at 2.86 Å and in all of the Fe2–Fe4 pairs at 2.87 Å.", "This is the lowest state found from 38 collinear starts. The list's distances and energies, per Fe, are from rougher runs with fewer k-points, on one structure from earlier in the search, far from the final one. With the two compared states relaxed and with the full k-points, this state lies 186 meV per Fe below parallel spins. The list leaves out further states, from −224 up. In the list, the states at −36 and 0 are metals."]}}